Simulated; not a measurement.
{"series": "Knocking atoms off β-Si₃N₄(0001) with 6.0 Si–H and 6.0 NH per nm², along the normal", "what_changes": "the kicked atoms", "about": "These values are gathered from the members' own records, and the series may have further members that aren't given here. A pair of members is compared in the methods that have both. The methods disagree on it if two put it in opposite orders, each by more than any stated margin, and it's otherwise too close to tell if one is within that margin. Signs are counted likewise. A percentage is null where the mean size is within the margin. Agreement between methods doesn't show that they're right.", "quantities": [{"quantity": "the least kick that takes it off, in eV", "methods_and_checks": ["Molecular dynamics in r²SCAN in VASP, on few k-points, with each threshold found to within 3%. Where surfaces are compared, each has one site, chosen for its few bonds to the host, and beside a foreign atom if any is. It needn't be the easiest site. A group's atoms all get the same velocity, and the threshold for a recoil of just one of them could be quite different. A sample was searched again in other functionals. Three thresholds in r²SCAN were checked against electron-beam damage. A threshold's largest part is the energy to free an atom, which was checked by 24 elements' cohesive energies, without zero-point or spin–orbit terms. In r²SCAN those are a mean of 0.36 eV (6%) off, and the differences between elements 0.51 eV (25%), of which 94% have the right sign. The three thresholds meet the marks that were set beforehand, and those differences miss theirs, of 20%. Neither check has a surface of this sort, so it's unchecked."], "members": [{"member": "H from atom 123, with 1 bond to N", "r²SCAN": 5.09}, {"member": "H from atom 132, with 1 bond to Si", "r²SCAN": 4.22}, {"member": "N from atom 93, with 3 bonds to Si", "r²SCAN": 12.8}, {"member": "NH from atom 96, with 2 bonds to Si", "r²SCAN": 10.9}, {"member": "SiH from atom 84, with 3 bonds to N", "note": "SiH₂(NH) leaves. Its own record lists doubts.", "r²SCAN": 19.4}]}, {"quantity": "the frozen removal energy, in eV", "methods_and_checks": ["In VASP, on few k-points. The energy to take the kicked atoms far away with every atom frozen, theirs and the slab's, as single points on the r²SCAN structure. The slab and the free atoms are each neutral, and each the lowest that a few starting spins led to. The other methods start from r²SCAN's electronic states, and only rVV10 has long-range dispersion. Nothing relaxes, so it's more than a desorption energy. It can't be measured."], "members": [{"member": "H from atom 123, with 1 bond to N", "r²SCAN": 4.82, "r²SCAN+rVV10": 4.85, "PBEsol": 4.96, "RPBE": 4.59, "HSE06": 4.92}, {"member": "H from atom 132, with 1 bond to Si", "r²SCAN": 4.08, "r²SCAN+rVV10": 4.1, "PBEsol": 4.07, "RPBE": 3.89, "HSE06": 4.05}, {"member": "N from atom 93, with 3 bonds to Si", "r²SCAN": 11.14, "r²SCAN+rVV10": 11.22, "PBEsol": 11.35, "RPBE": 10.47, "HSE06": 11.21}, {"member": "NH from atom 96, with 2 bonds to Si", "r²SCAN": 7.38, "r²SCAN+rVV10": 7.49, "PBEsol": 7.65, "RPBE": 6.7, "HSE06": 7.35}, {"member": "SiH from atom 84, with 3 bonds to N", "note": "Its own record lists doubts.", "r²SCAN": 13.26, "r²SCAN+rVV10": 13.46, "PBEsol": 13.49, "RPBE": 12.06, "HSE06": 13.46}], "agreement": {"margin": 0.1, "all methods": {"on_each_member's_sign": {"agree": 5, "disagree": 0}, "on_each_pair's_order": {"agree": 10, "disagree": 0}}, "r²SCAN+rVV10 against r²SCAN": {"on_each_member's_sign": {"agree": 5, "disagree": 0}, "on_each_pair's_order": {"agree": 10, "disagree": 0}, "mean_difference": 0.088, "mean_absolute_difference_as_percent_of_the_mean_size": 1.1, "mean_absolute_difference_in_changes_between_members_as_percent_of_their_mean_size": 1.8}, "PBEsol against r²SCAN": {"on_each_member's_sign": {"agree": 5, "disagree": 0}, "on_each_pair's_order": {"agree": 10, "disagree": 0}, "mean_difference": 0.168, "mean_absolute_difference_as_percent_of_the_mean_size": 2.1, "mean_absolute_difference_in_changes_between_members_as_percent_of_their_mean_size": 2.6}, "RPBE against r²SCAN": {"on_each_member's_sign": {"agree": 5, "disagree": 0}, "on_each_pair's_order": {"agree": 10, "disagree": 0}, "mean_difference": -0.594, "mean_absolute_difference_as_percent_of_the_mean_size": 7.3, "mean_absolute_difference_in_changes_between_members_as_percent_of_their_mean_size": 10.0}, "HSE06 against r²SCAN": {"on_each_member's_sign": {"agree": 5, "disagree": 0}, "on_each_pair's_order": {"agree": 10, "disagree": 0}, "mean_difference": 0.062, "mean_absolute_difference_as_percent_of_the_mean_size": 1.1, "mean_absolute_difference_in_changes_between_members_as_percent_of_their_mean_size": 2.4}}}]}